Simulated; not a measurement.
{"formula": "Ag2In2SnS6", "space_group": "C2/m", "property": "electric field gradients and quadrupole couplings", "method": {"name": "r²SCAN", "program": "dft", "known_error": "In our tests on 74 crystals, 83 quadrupole couplings of various elements lay typically 10% from the measured ones, and within 25% four times in five, though small ones can be far off."}, "notes": ["The gradients are for atoms at rest. Vzz is the tensor's principal value of largest size. A coupling is the size of eQVzz/h, for the isotope's tabulated quadrupole moment Q (Stone, IAEA, INDC(NDS)-0833, 2021). A site's number counts its element's sites in the structure's order.", "Spin–orbit coupling is left out, which can move the gradients at and beside In and Sn. In our tests it moved some heavy elements' by next to nothing, and Bi's in Bi₂Se₃ by over half.", "The remaining notes are on the crystal's structure and ground state.", "r²SCAN puts Cu's and Ag's filled d levels too high, so such a compound's gap is typically 0.6 to 1.1 eV too narrow, and can close."], "caution": "Some of these results are doubtful; see the notes after them.", "values": {"sites": {"Ag": {"Vzz_1e21_V_per_m2": -10.3, "asymmetry": 0.23}, "In": {"Vzz_1e21_V_per_m2": 8.03, "asymmetry": 0.1, "Vzz_axis": "towards a neighbouring S", "isotope": "115In", "quadrupole_coupling_size_MHz": 150, "highest_NQR_line_MHz": 25.0}, "Sn": {"Vzz_1e21_V_per_m2": 1.72, "asymmetry": 0.83}, "S1": {"Vzz_1e21_V_per_m2": 2.48, "asymmetry": 0.39, "isotope": "33S", "quadrupole_coupling_size_MHz": 4.16, "highest_NQR_line_MHz": 2.13}, "S2": {"Vzz_1e21_V_per_m2": 3.5, "asymmetry": 0.93, "isotope": "33S", "quadrupole_coupling_size_MHz": 5.87, "highest_NQR_line_MHz": 3.33}}}, "structure": {"cell": {"a": 6.552, "b": 11.234, "c": 6.739, "beta": 103.41}, "sites": [["Ag", "4g", 0, 0.1507, 0], ["In", "4h", 0, 0.3324, 0.5], ["Sn", "2c", 0, 0, 0.5], ["S", "4i", 0.2732, 0, 0.2817], ["S", "8j", 0.2089, 0.1655, 0.7274]], "relaxed_in": "r²SCAN", "starting_structure": "a calculated one from the Alexandria database"}, "ground_state": {"method": "r²SCAN", "program": "dft", "energy_above_hull_meV_per_atom": 36, "magnetic_order": "none"}, "notes_on_the_results": {"notes": ["By Löwdin's projections, In's p orbital along the axis of Vzz holds 0.49 electrons, and the two across it 0.53 each on average. These counts move charge from anions to cations, so they compare only between sites with like neighbours, and to about 0.03 electron. In our tests an imbalance of under 0.2 electron followed the gradient poorly.", "Where the asymmetry is near 1, Vzz's sign and axis say little."]}, "run_times": {"this_property": ["r²SCAN single point with electric field gradients (11 atoms, 192 k-points): 18 s on 4 vCPUs (AMD EPYC).", "r²SCAN single point (11 atoms, 192 k-points): 26 s on 4 vCPUs (AMD EPYC).", "Together these used 2.9 vCPU-minutes."]}}